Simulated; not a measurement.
{"formula": "Rb2Ag2PuSe4", "space_group": "C2/m", "property": "refractive index and optical absorption", "method": {"name": "r²SCAN+rVV10 by independent particles, moved to HSE06's gap, without excitons, local fields, phonons or spin–orbit coupling", "program": "dft", "known_error": "We have no test on magnets, and in our tests on 54 other crystals with direct gaps over 1.2 eV, it missed the refractive index measured below the gap by 3% on average."}, "notes": ["In a magnet one shift for all transitions is crude, and those within an ion's own shell, which colour many such crystals, are missing. With Pu, spin–orbit coupling could lower the edge by anything from almost nothing to about 1.2 eV, and no value from this spectrum is corrected for that. If p, d or f levels of Pu form a band edge, spin–orbit coupling mixes them, which can brighten a weak or forbidden transition, though not one that parity forbids, and can shrink the spread between polarisations. r²SCAN+rVV10 misplaces the f levels of Pu, so the transitions from or to them are unreliable.", "Spin–orbit coupling, which is left out, splits a partly filled f shell, and may change the gap and this spectrum markedly.", "The onsets share the error of HSE06's gap. We have no test on such magnets, and in our tests on four magnetic dioxides of actinides HSE06 missed the measured gap by 0.3 eV on average.", "The remaining notes are on the crystal's structure and ground state.", "A partly filled 5f shell has several states in r²SCAN, and a calculation can end in one that is up to 0.1 eV per atom above the lowest, with another gap and another ranking of the magnetic orders.", "r²SCAN puts the filled 5f levels of plutonium too high and the empty ones too low, so the real gap may be much wider than r²SCAN's.", "r²SCAN+rVV10 can choose the wrong magnetic order, or give one to a crystal that really has none."], "caution": "Some of these results are doubtful; see the notes after them.", "structure": {"cell": {"a": 15.429, "b": 4.254, "c": 8.068, "beta": 109.7}, "sites": [["Rb", "4i", 0.1341, 0, 0.5703], ["Ag", "4i", 0.3182, 0, 0.0178], ["Pu", "2a", 0, 0, 0], ["Se", "4i", 0.1922, 0, 0.1922], ["Se", "4i", 0.4891, 0, 0.2332]], "relaxed_in": "r²SCAN+rVV10", "starting_structure": "a calculated one from the Alexandria database"}, "values": {"refractive_index_at_long_wavelengths": 2.73, "electronic_permittivity": 7.47, "refractive_index_at_589_nm": 2.45, "refractive_index_at_589_nm_by_polarisation": {"along b": 2.4, "at 8° from a": 2.42, "nearly perpendicular to the ab plane": 2.53}, "birefringence_at_long_wavelengths": 0.571, "birefringence_at_589_nm": 0.13, "abbe_number": null, "onset_of_direct_absorption_at_1_per_μm_eV": 1.14, "onset_above_band_gap_eV": 0.4, "onset_of_direct_absorption_at_10_per_μm_eV": 1.22, "direct_absorption_at_589_nm_per_μm": 6.1, "efficiency_of_an_ideal_solar_cell_0.5_μm_thick_by_direct_absorption_percent": 18.8}, "ground_state": {"method": "r²SCAN+rVV10", "program": "dft", "energy_above_hull_meV_per_atom": 0, "magnetic_order": "antiferromagnetic"}, "notes_on_the_results": {"notes": ["Every transition is moved up by 0.43 eV, which makes the least direct gap 0.91 eV, as in HSE06. The band gap in HSE06 is 0.74 eV, and without phonons nothing is absorbed between the two.", "The transition across r²SCAN+rVV10's least direct gap is weak: its Kane energy 2|p|²/m is 0.01 eV, as a mean over polarisations. The first transition at that point whose mean Kane energy is 1 eV or more lies 2.12 eV higher.", "Some polarisation reaches 1 per μm at 1.11 eV, and at 1.39 eV all of them do, a spread of 0.29 eV. The first polarisation lies along b and the last nearly perpendicular to the ab plane, 90° apart.", "Up to 8 eV, the mean ε₂, smoothed by 0.1 eV, has peaks of 4.9 at 1.4 eV, 5.5 at 4.1 eV, 5.8 at 6.5 eV and 5.8 at 7.6 eV.", "Light of 589 nm lies above the direct gap, so the index there is the real part of a complex one, which we haven't tested and which can change fast with the wavelength. The mean index rises by 0.2214 from 656 to 486 nm, for an Abbe number of 6.6, which doesn't count, since the crystal absorbs at or near those wavelengths.", "Sunlight (AM1.5G) offers 58.3 mA/cm² above the band gap of 0.74 eV, of which a film 500 nm thick on a mirror, with no reflection at its front, absorbs 44.9 by direct transitions. With only the radiative loss of a perfect absorber with that gap, a film's efficiency would be 18.8%.", "The remaining notes are on the crystal's structure and ground state.", "The ground state's moments on plutonium are the spins alone, without the orbital moments that spin–orbit coupling brings. The real moments on plutonium, and their order, may be quite different, or they may vanish.", "The ground state's band edges weren't searched for again with spin–orbit coupling, so its gap with that may be too wide."]}, "run_times": {"this_property": ["HSE06 single point with band energies, 3 runs (18 atoms, 25 k-points, bands at 5 k-points, spin-polarised): 8.7 to 15 min each on 32 vCPUs, summing to 38 min.", "PBEsol+U single point, 2 runs (18 atoms, 12 k-points, spin-polarised): 55 to 56 s each on 4 vCPUs (Intel Xeon).", "PBEsol+U search for the lowest filling of the orbitals (18 atoms, 12 k-points, spin-polarised, light settings): 12 min on 4 vCPUs (Intel Xeon).", "r²SCAN+rVV10 single point with independent-particle optics, 2 runs (18 atoms, 80 k-points, spin-polarised): 61 s (1 k-point for the optics, 48 empty bands) and 86 min (113 empty bands, k·p interpolation between the k-points) on 16 vCPUs.", "Together these used 45 vCPU-hours."]}}